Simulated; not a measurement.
{"formula": "Zr0.762W0.238S2", "space_group": "P-3m1", "property": "random alloy", "of": {"alloy": "Zr1-xWxS2", "x": 0.238}, "method": {"name": "r²SCAN+rVV10 on a special quasirandom cell of 63 atoms, at 0 K and without the entropy of mixing; the gap is HSE06's without spin–orbit coupling, from that cell's highest filled level to its lowest empty one", "program": "The DFT code, and icet 4.0 for the arrangement", "known_error": "We have no test on such magnets, and in our tests on 44 magnetic insulators of 3d metals HSE06 missed the measured gap by 0.7 eV on average."}, "notes": ["Those differ slightly, which adds to the error of any difference between the runs, and can by itself fail a check.", "The gap is that of one small arrangement, whose outermost levels may lie on a few atoms, so it can differ in a larger cell.", "Without a U, r²SCAN's gap in a compound with moments on an open d shell can be several times too narrow, or missing.", "HSE06 can hold up the moments of an open d shell, and open a false gap in a compound that is really a metal, or make a real gap far too wide.", "Spin–orbit coupling is left out, though it is strong on W, and can change or remove the moments, and with them the order and any gap.", "The distances are means over each shared site's 6 nearest atoms.", "The formation energy is relative to ω-Zr (lower in r²SCAN+rVV10 than its usual form), bcc W and orthorhombic S₈.", "Our list of phases has no other structure of this formula, so none was compared."], "caution": "Some of these results are doubtful; see the notes after them.", "structure": {"cell": {"a": 3.575, "c": 5.889}, "sites": [[{"Zr": 0.762, "W": 0.238}, "1a", 0, 0, 0], ["S", "2d", "1/3", "2/3", 0.249]], "relaxed_in": "r²SCAN+rVV10", "starting_structure": "one between the relaxed ZrS2 and WS2, both begun in the structure of ZrS2, which is a calculated one from the Materials Project"}, "values": {"band_gap_eV": 0.51, "mixing_energy_meV_per_atom": 37.0, "interaction_parameter_eV_per_shared_site": 0.612, "formation_energy_eV_per_atom": -1.474, "net_spin_moment_μB_per_atom": 0.03, "mean_sizes_of_spin_moments_in_atomic_spheres_μB": {"W": 0.18}, "density_g_per_cm3": 4.52, "volume_Å3_per_atom": 21.72, "volume_above_vegards_law_percent": 0.2, "mean_nearest_neighbour_distances_Å": {"Zr–S": 2.56, "W–S": 2.47}}, "ground_state": {"method": "r²SCAN+rVV10", "program": "dft", "energy_above_hull_meV_per_atom": 112}, "notes_on_the_results": {"notes": ["By a learned potential, WS2 would distort in this structure and gain 102 meV per atom. Its energy and volume leave that out, while the alloy's cell was free to distort, so the mixing energy may be too low, and the departure from Vegard's law may be the distortion's.", "Among measured and predicted phases the hull is of ZrS2 (P-3m1) and WS2 (P6_3/mmc), and lies 75 meV per atom below the end members in this structure, from which the mixing energy is taken.", "Neither end member was found to have moments, and the cell was started with parallel spins on W. Another cell, which was started without spin, gave a mixing energy of 38.6 meV per atom, at x = 0.238. No other start was tried, so a lower state may exist.", "Two W atoms in the cell lie only 2.78 Å apart, against 3.50 for the nearest two of Zr, so its values may be those of bonded pairs.", "The structure is the supercell's average, in ZrS2's symmetry, and the atoms lie up to 0.46 Å from its sites. A learned potential took the relaxation's first steps, and DFT finished it."]}, "run_times": {"this_property": ["r²SCAN+rVV10 single point, 11 runs: from 5 s (3 atoms, 144 k-points, spin-polarised) to 21 s (3 atoms, 1,680 k-points) on 4 vCPUs (AMD EPYC), summing to 94 s.", "r²SCAN+rVV10 single point, 3 runs: from 8 s (6 atoms, 432 k-points, spin-polarised, light settings) to 2.9 min (63 atoms, 80 k-points) on 16 vCPUs (AMD EPYC), summing to 3.1 min.", "r²SCAN+rVV10 relaxation, 5 runs (3 atoms): from 7 s (375 k-points, 6 steps) to 14 s (864 k-points, 7 steps) on 4 vCPUs (AMD EPYC), summing to 47 s.", "r²SCAN+rVV10 relaxation, 3 runs: from 10 s (3 atoms, 4,356 k-points, 6 steps) to 11 min (63 atoms, 36 k-points, spin-polarised, 7 steps) on 16 vCPUs (AMD EPYC), summing to 15 min.", "r²SCAN+rVV10 single point with band energies, 3 runs (3 atoms): from 6 s (144 k-points, bands at 127 k-points) to 10 s (972 k-points, bands at 452 k-points) on 4 vCPUs (AMD EPYC), summing to 22 s.", "The learned potential PET-MAD, first guess at the structure, which DFT may not use (3 atoms): 10 s on 4 vCPUs (AMD EPYC).", "The learned potential PET-OMat, relaxations of the shaken end members, with the choice of their supercell (63 atoms): 54 s on 4 vCPUs (Intel Xeon).", "icet and the learned potential PET-OMat, search for a special quasirandom structure, and its relaxation to start DFT from (63 atoms): 36 s on 4 vCPUs (Intel Xeon).", "r²SCAN+rVV10 relaxation, unconverged, 2 runs (63 atoms, 36 k-points, 6 steps): 5.2 min and 15 min (spin-polarised) on 16 vCPUs (AMD EPYC).", "r²SCAN+rVV10 single point (63 atoms, 80 k-points, spin-polarised): 67 min on 16 vCPUs (AMD EPYC).", "r²SCAN+rVV10 single point with band energies, 3 runs (63 atoms, 80 k-points, spin-polarised): from 50 min (bands at 30 k-points) to 63 min (bands at 98 k-points) on 16 vCPUs (AMD EPYC), summing to 2.9 h.", "HSE06 single point with band energies, 2 runs (63 atoms, 4 k-points, spin-polarised): 6.8 min (bands at 3 k-points) and 29 min (bands at 14 k-points) on 32 vCPUs (AMD EPYC).", "PBEsol+U single point, 7 runs (63 atoms, 4 k-points, spin-polarised): 26 to 35 s each on 16 vCPUs (AMD EPYC), summing to 3.7 min.", "PBEsol+U search for the lowest filling of the orbitals (63 atoms, 4 k-points, spin-polarised, light settings): 8.4 min on 16 vCPUs (AMD EPYC).", "HSE06 single point with band energies (63 atoms, 4 k-points, bands at 3 k-points, spin-polarised): 1.8 h on 32 vCPUs (AMD EPYC).", "Together these used 153 vCPU-hours.", "Its runs, timed or not, include those on its pure end members."]}}